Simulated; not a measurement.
{"formula": "CsCdCo2Br8", "space_group": "R-3", "property": "band gap", "method": {"name": "HSE06, without phonons or spin–orbit coupling", "program": "dft", "known_error": "In our tests on 44 magnetic insulators of 3d metals, HSE06 missed the measured gap, mostly an edge of absorption, by 0.7 eV on average, and was usually too wide."}, "notes": ["Whether the gap is direct is judged in the zone of the magnetic cell, which is twice as large as the crystal's primitive cell and folds its bands.", "HSE06 can hold up moments and open a false gap in a compound that is really a metal, as many with one d electron or a mixed valence are.", "The remaining notes are on the crystal's structure and ground state.", "r²SCAN+U+rVV10 can choose the wrong magnetic order, or give one to a crystal that really has none."], "caution": "The crystal's structure or ground state is in some doubt; see the notes after the results.", "values": {"band_gap_eV": 0.18, "gap_type": "indirect", "least_direct_gap_eV": 0.23, "sizes_of_the_largest_moments_within_atomic_spheres_μB": {"Co": 2.69, "Br": 0.19}}, "structure": {"cell": {"a": 6.691, "c": 28.226}, "sites": [["Cs", "3a", 0, 0, 0], ["Cd", "3b", 0, 0, 0.5], ["Co", "6c", 0, 0, 0.2487], ["Br", "6c", 0, 0, 0.3327], ["Br", "18f", 0.0115, 0.3472, 0.777]], "relaxed_in": "r²SCAN+U+rVV10 (U = 2.3 eV on Co)", "starting_structure": "a calculated one from the Alexandria database"}, "ground_state": {"method": "r²SCAN+U+rVV10", "program": "dft", "energy_above_hull_meV_per_atom": 93, "band_gap_eV": 0.0, "magnetic_order": "antiferromagnetic"}, "notes_on_the_results": {"notes": ["The remaining notes are on the crystal's structure and ground state.", "The ground state's Fermi level lies about 0.1 eV below a gap of about 2.7 eV, with 2 holes between them for every 24 atoms.", "The crystal comes out as a metal with its U, which suits insulators: a U favours moments, and an order of charges or orbitals that would open a gap can be missed."]}, "run_times": {"this_property": ["HSE06 single point with band energies, 3 runs (24 atoms, 12 k-points, spin-polarised): from 1.9 min to 2.6 min (both of those: bands at 11 k-points) on 32 vCPUs (Intel Xeon), summing to 6.5 min.", "PBEsol+U single point, 2 runs (24 atoms, 6 k-points, spin-polarised): 14 s each on 4 vCPUs (Intel Xeon).", "PBEsol+U search for the lowest filling of the orbitals (24 atoms, 6 k-points, spin-polarised, light settings): 1.9 min on 4 vCPUs (Intel Xeon).", "Together these used 3.6 vCPU-hours."]}}